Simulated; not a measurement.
{"formula": "Sc2V3Ge4", "space_group": "Pnma", "property": "magnetic ground state among collinear orders", "method": {"name": "r²SCAN", "program": "dft", "known_error": "On metals of V to Ni other than oxides and halides in our tests, it told rightly whether a magnet has a net moment or is an antiferromagnet in 82 of 96, made strong magnets' net moments 14% too large on average, and gave moments to 13 of 22 that have no magnetic order. Its competing phases and elements may have used one too. Put on one zero, their energies agreed within 0.13 meV per atom in nine of ten, but about one magnetic run in fifty ended in another state."}, "notes": ["The moments are spins alone, and a site's is that within a sphere whose radius is about 0.4 of its atom's shortest bond.", "A label such as V1 counts that element's sites, in the structure's order.", "Plain r²SCAN's moments in the antiferromagnetic metals that we tested were about right where the measured ones are large, but 1 to 2 μB too high where those are about 2 μB or less. Plain r²SCAN also gives moments, small or large, to many metals that have no magnetic order."], "caution": "Some of these results are doubtful; see the notes after them.", "values": {"magnetic_order": "antiferromagnetic", "kind_of_order_is_decided_in_this_method": true, "net_moment_μB_per_formula_unit": 0.0, "site_moments_μB": {"Sc": 0.0, "V1": [1.36, -1.36, 1.22, -1.22], "V2": [1.19, -1.19, 1.16, -1.16], "Ge1": [0.04, -0.04], "Ge3": [0.03, -0.03, 0.0]}, "list_of_orders": [{"order": "the ground state's order (spins opposed in all of the V1–V2 pairs at 2.85 Å, all at 2.92 Å, none of the V2–V2 pairs at 3.49 Å, half at 4.48 Å and none of the V1–V1 pairs at 4.60 Å)", "energy_meV_per_magnetic_atom": -21}, {"order": "spins opposed in all of the V1–V2 pairs at 2.85 Å, all at 2.92 Å, none of the V2–V2 pairs at 3.49 Å, all at 4.48 Å and none of the V1–V1 pairs at 4.60 Å", "energy_meV_per_magnetic_atom": -5.4}, {"order": "spins opposed in all of the V1–V2 pairs at 2.85 Å, all at 2.92 Å, none of the V2–V2 pairs at 3.49 Å, none at 4.48 Å and none of the V1–V1 pairs at 4.60 Å (1.0 μB on V)", "energy_meV_per_magnetic_atom": 0}]}, "structure": {"cell": {"a": 6.629, "b": 12.81, "c": 6.802}, "sites": [["Sc", "8d", 0.0073, 0.094, 0.1754], ["V", "4c", 0.1648, 0.25, 0.5128], ["V", "8d", 0.1585, 0.6264, 0.3331], ["Ge", "4c", 0.0378, 0.25, 0.8783], ["Ge", "4c", 0.3091, 0.25, 0.1435], ["Ge", "8d", 0.1776, 0.0421, 0.5419]], "relaxed_in": "r²SCAN", "starting_structure": "a calculated one from the Materials Project"}, "ground_state": {"method": "r²SCAN", "program": "dft", "energy_above_hull_meV_per_atom": 0}, "notes_on_the_results": {"notes": ["By their coarse meshes of k-points, the list's energies can be several meV off.", "Spins are opposed in all of the V1–V2 pairs at 2.86 Å and in all at 2.94 Å.", "This is the lowest state found from 62 collinear starts. The list's distances and energies, per V, are from rougher runs with fewer k-points, on the structure relaxed from parallel spins. With the two compared states relaxed and with the full k-points, this state lies 23 meV per V below the state that parallel spins led to. Some spins of a parallel start turned over by themselves, so there is no relaxed parallel state to compare with. The list leaves out further states, from +6.2 up.", "In its magnetic order, a distortion shifts atoms by up to 0.01 Å, which is averaged out in the structure that is given."]}}